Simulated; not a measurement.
{"formula": "Na2NpSnO6", "space_group": "P2_1/c", "property": "magnetic ground state among collinear orders", "method": {"name": "r²SCAN", "program": "dft", "known_error": "On compounds of Ce, Yb and the actinides in our tests, it told rightly whether a magnet has a net moment or is an antiferromagnet in 29 of 41, and gave moments to 30 of 43 that have no magnetic order."}, "notes": ["The moments are spins alone, and a site's is that within a sphere whose radius is about 0.4 of its atom's shortest bond.", "A label such as O1 counts that element's sites, in the structure's order.", "The values with spin–orbit coupling rest on a further run, with no atom moved and the spins started along c. All the others leave it out. A small change in an actinide's spin doesn't show that the coupling matters little.", "A partly filled 5f shell has several states in r²SCAN, and a calculation can end in one that is up to 0.1 eV per atom above the lowest, with another gap and another ranking of the magnetic orders.", "The moments on neptunium are the spins alone, without the orbital moment, which opposes the spin and is usually as large or larger. The real moments on neptunium, and their order, may be quite different, or they may vanish.", "r²SCAN puts the filled 5f levels of neptunium too high and the empty ones too low, so the real gap may be much wider than r²SCAN's, as it was by 1.5 to 2 eV in our tests of three dioxides.", "With spin–orbit coupling a gap in r²SCAN is usually too narrow, so it needn't be nearer the real one than the gap without."], "caution": "Some of these results are doubtful; see the notes after them.", "structure": {"cell": {"a": 5.584, "b": 5.698, "c": 9.733, "beta": 124.9}, "sites": [["Na", "4e", 0.259, 0.0372, 0.7506], ["Np", "2a", 0, 0, 0], ["Sn", "2d", 0.5, 0, 0.5], ["O", "4e", 0.1606, 0.0259, 0.2502], ["O", "4e", 0.25, 0.7059, 0.0469], ["O", "4e", 0.3425, 0.2055, 0.0457]], "relaxed_in": "r²SCAN", "starting_structure": "a calculated one from the Alexandria database"}, "values": {"magnetic_order": "antiferromagnetic", "kind_of_order_is_decided_in_this_method": true, "net_moment_μB_per_formula_unit": 0.0, "site_moments_μB": {"Np": [1.01, -1.01], "O1": [0.03, -0.03], "O2": [0.04, -0.04], "O3": [0.03, -0.03]}, "with_spin_orbit": {"sizes_of_spin_moments_μB": {"Np": 0.94}}, "without_it_on_the_same_k_points": {"sizes_of_spin_moments_μB": {"Np": 1.01}}, "list_of_orders": [{"order": "spins opposed in all of the Np–Np pairs at 5.58 Å, half at 5.64 Å and all at 5.70 Å", "energy_meV_per_magnetic_atom": -1.3}, {"order": "the ground state's order (spins opposed in none of the Np–Np pairs at 5.58 Å, all at 5.64 Å and none at 5.70 Å)", "energy_meV_per_magnetic_atom": -1.1}, {"order": "spins opposed in none of the Np–Np pairs at 5.58 Å, half at 5.64 Å and all at 5.70 Å", "energy_meV_per_magnetic_atom": -1.0}, {"order": "spins opposed in all of the Np–Np pairs at 5.58 Å, half at 5.64 Å and none at 5.70 Å", "energy_meV_per_magnetic_atom": -0.8}, {"order": "parallel spins", "energy_meV_per_magnetic_atom": 0}]}, "ground_state": {"method": "r²SCAN", "program": "dft", "energy_above_hull_meV_per_atom": 29}, "notes_on_the_results": {"notes": ["By their coarse meshes of k-points, the list's energies can be several meV off.", "Spins are parallel out to 5.58 Å, and opposed in all of the Np–Np pairs at 5.64 Å and in none at 5.70 Å. The spins form alternating (001) layers, 4.0 Å apart.", "This is the lowest state found from nine collinear starts. The list's distances and energies, per Np, are from rougher runs with fewer k-points, on the structure relaxed from parallel spins. With the full k-points, and relaxed only where that promised a gain, this state lies 1.1 meV per Np below parallel spins. Relaxing this order promised next to no gain, so its structure is the one to which the parallel start relaxed. The order that is lowest in the list has no final run to set against this one, so the pattern of the opposed spins is in doubt. The list leaves out further states, from −0.5 up."]}}